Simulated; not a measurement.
{"property": "binding energies and charge levels of a defect pair", "host": "monoclinic HfO₂", "formula": "HfO2", "space_group": "P2_1/c", "defect": "In on a site of Hf next to Zr on a site of Hf", "symbol": "In_Hf–Zr_Hf", "method": "The defects' values and the gaps are calculated by DFT, and not measured. The main ones are the hybrid HSE06's, with PBE0's and r²SCAN's beside them where those were obtained. The program is the DFT code, a plane-wave PAW code, at 420 eV, with one mean-value k-point in each supercell. In every functional the cell is held at r²SCAN's lattice, and the host's sites and the distances between them are r²SCAN's. At each charge r²SCAN relaxed many starts in the small cell (sites, bonds made or broken, spins and random moves), and the best of those in the main cell. HSE06 then relaxed the best few at the charges that might be stable, with further starts where a carrier might settle on one atom. PBE0, whose gap is wider, relaxed HSE06's lowest states again. Charged cells have Kumagai and Oba's correction (Phys. Rev. B 89, 195205), by our own code, with the static permittivity. Band edges are the perfect crystal's in the same functional, a hybrid's from a coarse mesh plus r²SCAN's change to a fine one, and they aren't shifted to the measured gap. As a check of the size, r²SCAN's lowest structures were relaxed again in the large cell. There is no spin–orbit coupling, dispersion term or vibrational energy. Each run's spin is collinear and fixed. Open shells with no net spin were tried only on dangling bonds in a covalent crystal, or where some moments had turned over by themselves. Holes on separate anions were mostly tried only with parallel spins, so their net spin is undecided.", "known_error": "Against 60 measured levels of pairs, most of them in Si and none a deep one in an oxide, this method's HSE06 missed by 0.09 eV on average and by at most 0.42, so close levels or spins may be in the wrong order, and 14 of the 60 came out metastable or at or beyond a band's edge. Against 18 measured binding energies HSE06 missed by 0.21 eV on average and by at most 0.74, nearly always binding too strongly. Other functionals' values weren't checked against measurements. Levels in wide-gap oxides and nitrides are probably less sure, since they move with the share of exact exchange. The large cell moved about 95% of r²SCAN's levels and bindings by 0.09 eV or less, though it tends to move a layered host's further. Searching 61 defects again, with three times the random moves, found a lower state in HSE06 for 5 of them, by 0.2 to 0.5 eV, and at 7 of 183 stable charges.", "definitions": "The two parts are nearest neighbours of their kinds of site, and an interstitial lies beside its partner or on an atom beside it. A binding energy is the separate parts' energy less the pair's, so it's positive where they attract. At a fixed charge the parts share it in the cheapest way that their counted states allow, which may leave a hole (h⁺) or an electron (e⁻) to the crystal. At a given Fermi level each has its own stable charge, and electrons come and go at that level. A neutral defect is the lowest of its neutral state and its charged ones with their carriers given to the crystal, at the band's edge or self-trapped. Each charge has the lowest sites, shape and spin that were found for it, so a level may join states on unlike sites. Levels are thermodynamic. Stable charges, structures and unlabelled values are HSE06's. A level at or just beyond an edge is of a localised state, and may lie inside the real gap, above all where HSE06's is too narrow. Another functional's values are for the same charges, from its own valence band, and may lie outside its own gap. They're left out where no such state was obtained in it, or its lowest isn't counted. A state isn't counted if a carrier has over 30% of its weight spread on the far half of the atoms, so shallow, hydrogen-like levels are missing, and such a donor or acceptor shows as charged across the gap. Nor is one in which the host breaks down at an extreme charge, by joining its anions with more holes than the parts bring or by further atoms leaving their sites, though most that have a milder charge's shape do count, as do most pairs with v_O at +2. Such states weren't searched in full. A state's energy is its cell's less the perfect cell's, with its electrons exchanged at the valence band's top and no reservoir for its atoms. Its nearest atoms are in Å from its middle. An atom's moment is the spin in its share of the cell, which can be a neighbour's dangling bond's. A small v is a vacancy.", "notes_with_values_in_HSE06_unless_they_name_another_method": ["Some of these results are doubtful; see the notes after them."], "band_gap_eV": {"HSE06": 5.69, "PBE0": 6.45, "r2SCAN": 4.59}, "binding_energies": {"at_fixed_charge": [{"reaction": "In_Hf(+1) + Zr_Hf(0) → In_Hf–Zr_Hf(+1)", "doubt": "Undecided, since in HSE06 it would move by -0.7 eV with the rearranged states that aren't counted.", "binding_eV": {"HSE06": -0.03, "PBE0": -0.03}}, {"reaction": "In_Hf(0) + Zr_Hf(0) → In_Hf–Zr_Hf(0)", "binding_eV": {"HSE06": 0.01, "PBE0": 0.01}}, {"reaction": "In_Hf(-1) + Zr_Hf(0) → In_Hf–Zr_Hf(-1)", "binding_eV": {"HSE06": 0.02, "PBE0": 0.02, "r2SCAN": 0.02, "r2SCAN_in_the_large_cell": 0.02}}], "by_fermi_level_in_HSE06": [{"fermi_level": "the host's own trapped hole's", "reaction": "In_Hf(+1) + Zr_Hf(0) → In_Hf–Zr_Hf(+1)", "doubt": "Undecided, since in HSE06 it would move by -0.8 eV with the rearranged states that aren't counted.", "binding_eV": {"HSE06": -0.03}}, {"fermi_level": "mid-gap", "reaction": "In_Hf(-1) + Zr_Hf(0) → In_Hf–Zr_Hf(-1)", "binding_eV": {"HSE06": 0.02}}, {"fermi_level": "the conduction band's bottom", "reaction": "In_Hf(-1) + Zr_Hf(-1) → In_Hf–Zr_Hf(-1) + e⁻", "binding_eV": {"HSE06": -0.09}}], "between_neutral_defects_in_HSE06": {"binding_eV": {"HSE06": 0.01}, "with_their_carriers_in_the_crystal": []}, "further_apart_in_r2SCAN": {"charge": -1, "about": "Some pairings beyond nearest neighbours, on the nearest pair's kinds of site, each relaxed once at its spin, with no search. A negative energy means that it's bound more strongly.", "pairings": [{"sites_apart_Å": 4.54, "energy_above_the_nearest_pair_eV": {"r2SCAN": 0.01}}]}}, "stable_charges_in_HSE06": [1, 0, -1], "charge_transition_levels": [{"transition": "(+1/0)", "above_valence_band_eV": {"HSE06": 0.31, "PBE0": 0.69}, "below_conduction_band_in_HSE06_eV": 5.38}, {"transition": "(0/-1)", "above_valence_band_eV": {"HSE06": 0.56, "PBE0": 0.94}, "below_conduction_band_in_HSE06_eV": 5.13}], "parts_alone": {"In_Hf": {"stable_charges_in_HSE06": [1, 0, -1], "charge_transition_levels": [{"transition": "(+1/0)", "above_valence_band_eV": {"HSE06": 0.35, "PBE0": 0.73}, "below_conduction_band_in_HSE06_eV": 5.34}, {"transition": "(0/-1)", "above_valence_band_eV": {"HSE06": 0.57, "PBE0": 0.95, "r2SCAN": 0.09, "r2SCAN_in_the_large_cell": 0.07}, "below_conduction_band_in_HSE06_eV": 5.11}]}, "Zr_Hf": {"stable_charges_in_HSE06": [0, -1], "charge_transition_levels": [{"transition": "(0/-1)", "above_valence_band_eV": {"HSE06": 5.58, "PBE0": 5.99, "r2SCAN": 4.71}, "below_conduction_band_in_HSE06_eV": 0.11}]}}, "states": [{"method": "HSE06", "charge": 1, "stable_for_fermi_levels_eV": [0.0, 0.31], "net_spin_μB": 2, "structure": "One In lies on a 7-fold site of Hf, with 7 O at 2.07 to 2.49 Å. One Zr lies on a 7-fold site of Hf, with 7 O at 2.04 to 2.21 Å. Those two atoms are 4.20 Å apart. Its largest moments, in μB, are 0.84 on O, 0.61 on O and 0.32 on O.", "energy_eV": {"HSE06": 21664.029}, "of_which_Kumagai_Oba_correction_eV": -0.081, "nearest_atoms": ["In -1.56 -1.40 0.21", "Zr 1.56 1.40 -0.21", "O 0.22 2.76 0.50", "O 0.31 -2.23 0.53", "O 3.03 2.49 -1.21", "O -2.18 -2.78 -1.25", "O 2.10 -0.11 1.20", "O -0.29 0.30 -0.40", "O 0.69 1.99 -2.09", "O 2.59 2.41 1.41", "O -2.98 -0.11 1.22", "O -2.60 -2.86 1.44", "O 2.51 -0.19 -1.42", "O -2.59 -0.18 -1.48", "O -0.71 -0.59 2.41", "O -1.07 0.14 4.59"], "next_state_found": {"method": "HSE06", "higher_by_eV": {"HSE06": 0.13}, "net_spin_μB": 2, "structure": "One In lies on a 7-fold site of Hf, with 7 O at 2.08 to 2.48 Å. One Zr lies on a 7-fold site of Hf, with 7 O at 2.03 to 2.23 Å. Those two atoms are 3.98 Å apart. Its largest moments, in μB, are 0.70 on O, 0.63 on O, 0.30 on O and 0.19 on O."}}, {"method": "HSE06", "charge": 0, "stable_for_fermi_levels_eV": [0.31, 0.56], "net_spin_μB": 1, "structure": "One In lies on a 7-fold site of Hf, with 7 O at 2.08 to 2.49 Å. One Zr lies on a 7-fold site of Hf, with 7 O at 2.02 to 2.27 Å. Those two atoms are 3.94 Å apart. Its largest moments, in μB, are 0.63 on O and 0.30 on O.", "energy_eV": {"HSE06": 21664.34}, "of_which_Kumagai_Oba_correction_eV": 0, "nearest_atoms": ["In -1.44 -1.33 0.19", "Zr 1.44 1.33 -0.19", "O -0.28 0.31 -0.44", "O 0.29 2.88 0.51", "O 0.35 -2.32 0.61", "O -2.12 -2.76 -1.23", "O 0.72 1.99 -2.10", "O 2.13 -0.14 1.23", "O 3.04 2.47 -1.19", "O -2.94 -0.11 1.25", "O -2.54 -2.84 1.45", "O 2.56 -0.21 -1.40", "O 2.60 2.39 1.44", "O -2.62 -0.17 -1.46", "O -0.66 -0.59 2.44", "O -1.04 0.15 4.61"], "next_state_found": {"method": "HSE06", "higher_by_eV": {"HSE06": 0.02}, "net_spin_μB": 1, "structure": "One In lies on a 7-fold site of Hf, with 7 O at 2.08 to 2.49 Å. One Zr lies on a 7-fold site of Hf, with 7 O at 2.07 to 2.19 Å. Those two atoms are 3.55 Å apart. Its largest moments, in μB, are 0.62 on O and 0.31 on O."}}, {"method": "HSE06", "charge": -1, "stable_for_fermi_levels_eV": [0.56, 5.69], "net_spin_μB": 0, "structure": "One In lies on a 7-fold site of Hf, with 7 O at 2.10 to 2.39 Å. One Zr lies on a 7-fold site of Hf, with 7 O at 2.00 to 2.28 Å. Those two atoms are 3.90 Å apart.", "energy_eV": {"HSE06": 21664.901}, "of_which_Kumagai_Oba_correction_eV": 0.258, "nearest_atoms": ["In -1.42 -1.31 0.23", "Zr 1.42 1.31 -0.23", "O -0.27 0.29 -0.53", "O 0.29 2.86 0.49", "O 0.36 -2.37 0.52", "O 0.71 1.99 -2.13", "O 2.12 -0.15 1.20", "O -2.13 -2.76 -1.23", "O 3.02 2.44 -1.21", "O -0.67 -0.60 2.18", "O -3.05 -0.13 1.22", "O 2.55 -0.24 -1.43", "O -2.57 -2.87 1.43", "O 2.59 2.37 1.42", "O -2.63 -0.17 -1.49"]}, {"method": "HSE06", "charge": -2, "stable_for_fermi_levels_eV": null, "net_spin_μB": 1, "structure": "One In lies on a 7-fold site of Hf, with 7 O at 2.10 to 2.40 Å. One Zr lies on a 7-fold site of Hf, with 7 O at 2.10 to 2.30 Å. Those two atoms are 4.04 Å apart. Its largest moments, in μB, are 0.42 on Zr.", "energy_eV": {"HSE06": 21670.648}, "of_which_Kumagai_Oba_correction_eV": 0.674}, {"method": "HSE06", "charge": -3, "stable_for_fermi_levels_eV": null, "net_spin_μB": 0, "structure": "One In lies on a 7-fold site of Hf, with 7 O at 2.10 to 2.40 Å. One Zr lies on a 7-fold site of Hf, with 7 O at 2.10 to 2.33 Å. Those two atoms are 4.13 Å apart.", "energy_eV": {"HSE06": 21676.632}, "of_which_Kumagai_Oba_correction_eV": 1.266}, {"method": "HSE06", "charge": -4, "stable_for_fermi_levels_eV": null, "net_spin_μB": 1, "structure": "One In lies on a 7-fold site of Hf, with 7 O at 2.22 to 2.66 Å. One Zr lies on a 7-fold site of Hf, with 7 O at 2.07 to 2.35 Å. Those two atoms are 4.09 Å apart. Its largest moments, in μB, are 0.36 on Zr.", "energy_eV": {"HSE06": 21682.729}, "of_which_Kumagai_Oba_correction_eV": 2.006}, {"method": "HSE06", "charge": -5, "stable_for_fermi_levels_eV": null, "net_spin_μB": 0, "structure": "One In lies on a 7-fold site of Hf, with 7 O at 2.22 to 2.65 Å. One Zr lies on a 7-fold site of Hf, with 7 O at 2.10 to 2.39 Å. Those two atoms are 4.15 Å apart.", "energy_eV": {"HSE06": 21688.873}, "of_which_Kumagai_Oba_correction_eV": 2.87}], "search": {"charges_tried": [-5, -4, -3, -2, -1, 0, 1, 2], "r2SCAN_relaxations_in_the_small_cell": 359, "r2SCAN_relaxations_in_the_main_cell": 46, "HSE06_relaxations": 34}, "host_crystal": {"lattice": "relaxed in r²SCAN", "primitive_cell_Å": ["5.1140 0.0000 -0.0063", "0.0000 5.1815 0.0000", "-0.8642 0.0000 5.2243"], "atoms_Å": ["Hf 0.8923 0.2168 1.5230", "Hf 3.3574 4.9648 3.6950", "Hf 3.7896 2.8075 1.0828", "Hf 0.4602 2.3740 4.1351", "O -0.1845 3.8465 2.7241", "O 4.4343 1.3350 2.4938", "O 4.0022 1.2557 5.1060", "O 0.2476 3.9258 0.1120", "O 1.6318 0.8613 3.4243", "O 2.6180 4.3202 1.7937", "O 2.1859 3.4521 4.4058", "O 2.0639 1.7294 0.8121"], "static_permittivity_in_r2SCAN_xx_yy_zz": [19.8, 18.3, 15.0], "supercells": {"small": {"atoms": 96, "nearest_image_Å": 10.6}, "main": {"atoms": 144, "nearest_image_Å": 12.4, "matrix": [[-1, 2, -1], [1, 2, 1], [2, -1, -1]], "k_point": [0.23, -0.23, -0.208]}, "large": {"atoms": 288, "nearest_image_Å": 15.9}}}, "notes_on_the_results": {"notes_with_values_in_HSE06_unless_they_name_another_method": ["In_Hf(+1) has a state in which atoms of the host have joined or left their sites to take the further holes, which isn't counted. It would lie under the less positive charges for a Fermi level below 0.79 eV. The state that is given lies 0.66 eV above it.", "In_Hf(+2) has a state in which atoms of the host have joined or left their sites to take the further holes, which isn't counted. It would lie under the less positive charges for a Fermi level below 0.59 eV.", "In HSE06 the host traps a hole by itself, 0.10 eV from the band's edge, so a further one that a defect holds no more than 0.05 eV deeper isn't counted."]}, "run_times": ["search of many r²SCAN relaxations, four at a time, in the small cell, 10 runs (96 atoms): 1,367 to 3,400 s each on 16 vCPUs (AMD EPYC).", "r²SCAN relaxation, in the main cell, 48 runs: 78 to 801 s each on 8 vCPUs (AMD EPYC, Intel Xeon).", "HSE06 band edges, in the primitive cell (12 atoms): 17 s on 32 vCPUs (AMD EPYC).", "r²SCAN band edges, in the primitive cell, 2 runs (12 atoms): 8 to 42 s each on 32 vCPUs (AMD EPYC).", "HSE06 relaxation, in the main cell, 35 runs: 7 to 40 s each on one H100.", "r²SCAN relaxation, in the large cell: 94 s on 32 vCPUs (AMD EPYC).", "r²SCAN relaxation, in the large cell, 3 runs: 7 to 13 s each on one H100.", "PBE0 relaxation, in the main cell, 6 runs: 6 to 12 s each on one H100.", "PBE0 band edges, in the primitive cell (12 atoms): 15 s on 32 vCPUs (AMD EPYC)."]}